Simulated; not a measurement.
{"formula": "Ag4CoF7", "space_group": "P-1", "property": "band gap", "method": {"name": "HSE06, without phonons or spin–orbit coupling", "program": "dft", "known_error": "In our tests on 44 magnetic insulators of 3d metals, HSE06 missed the measured gap, mostly an edge of absorption, by 0.7 eV on average, and was usually too wide."}, "notes": ["Whether the gap is direct is judged in the zone of the magnetic cell, which is twice as large as the crystal's primitive cell and folds its bands.", "HSE06 can hold up moments and open a false gap in a compound that is really a metal, as many with one d electron or a mixed valence are.", "The remaining notes are on the crystal's structure and ground state.", "r²SCAN+U can choose the wrong magnetic order, or give one to a crystal that really has none."], "structure": {"cell": {"a": 3.981, "b": 5.311, "c": 8.082, "alpha": 79.2, "beta": 81.53, "gamma": 89.22}, "sites": [["Ag", "2i", 0.2518, 0.811, 0.3981], ["Ag", "2i", 0.4609, 0.4211, 0.184], ["Co", "1a", 0, 0, 0], ["F", "1d", 0.5, 0, 0], ["F", "2i", 0.0294, 0.3376, 0.8629], ["F", "2i", 0.06, 0.8749, 0.7966], ["F", "2i", 0.2948, 0.2732, 0.4725]], "relaxed_in": "r²SCAN+U (U = 2.3 eV on Co)", "starting_structure": "a calculated one from the Alexandria database"}, "values": {"band_gap_eV": 1.65, "gap_type": "indirect", "least_direct_gap_eV": 1.69, "sizes_of_the_largest_moments_within_atomic_spheres_μB": {"Co": 3.16, "F": 0.14}}, "ground_state": {"method": "r²SCAN+U", "program": "dft", "energy_above_hull_meV_per_atom": 35, "band_gap_eV": 0.35, "magnetic_order": "antiferromagnetic"}, "notes_on_the_results": {"notes": ["The remaining notes are on the crystal's structure and ground state.", "The crystal's relaxation began in space group C2/m with 12 atoms in the primitive cell, and didn't keep that symmetry."]}, "run_times": {"this_property": ["HSE06 single point with band energies (24 atoms, 24 k-points, bands at 8 k-points, spin-polarised): 2.3 min on 16 vCPUs (AMD EPYC)."]}}